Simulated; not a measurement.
{"formula": "MnS", "space_group": "Fm-3m", "property": "orbital make-up of the electronic states", "method": {"name": "r²SCAN, with Löwdin's projections of the states", "program": "our DFT code", "known_error": "In our tests on 61 crystals, our DFT code and VASP agreed within 0.05 eV on a centre and 1 point on a share nine times in ten, but another choice of orbitals often changes a share by 10 to 60% of itself, and typically moves a centre by 0.1 eV, or by 0.3 for an early metal's d and 0.7 for a metal's p."}, "notes": ["Our DFT code projects the states on free atoms' orbitals, made orthogonal by Löwdin's method, and our own script averages over energy, so counts and shares are approximate.", "A shell's centre is the mean energy of the middle 80% of its filled states, over all its element's atoms, and its marks are the means around their 10% and 90% points. Its count includes its share of the bonds, so a formally empty shell has one too.", "Energies are from the valence-band top, and states are counted down to −12 eV, or −17 for S 3p. A shell may have gaps between its marks, so its centre is a mean and needn't be a level. Weight in a distant band can pull a mark far out, and the centre too.", "The shares of the highest filled and the lowest empty state are means over any states that are degenerate with them. Those within 0.3 eV can differ, since a flatter band nearby can outweigh that state.", "The rest of the states lies in shells that aren't named, such as most elements' outer s, or in no orbital, as between the atoms. Most metals' empty p shells aren't projected on, so their neighbours' counts and shares take in part of that weight.", "The remaining notes are on the crystal's structure and ground state.", "A real form can lie above another if it is made at high pressure or temperature. DFT can also misrank two forms, as r²SCAN puts rutile above anatase, and hcp Co above bcc.", "The competing phase MnS in space group F-43m has its ions in tetrahedra, and isn't the usual form, which is rock salt.", "r²SCAN can choose the wrong magnetic order, or give one to a crystal that really has none."], "caution": "The crystal's structure or ground state is in some doubt; see the notes after the results.", "values": {"filled_shells": {"Mn 3d": {"electrons_per_atom": 5.3, "centre_eV": -2.84, "lower_mark_eV": -4.5, "upper_mark_eV": -0.9}, "S 3p": {"electrons_per_atom": 5.1, "centre_eV": -3.5, "lower_mark_eV": -5.5, "upper_mark_eV": -0.9}}, "shares_within_0.3_eV_of_the_valence_band_top_percent": {"S 3p": 65, "Mn 3d": 32, "the rest": 3}, "shares_within_0.3_eV_of_the_conduction_band_bottom_percent": {"Mn 3d": 83, "S 3p": 3, "the rest": 14}, "shares_of_the_highest_filled_state_percent": {"S 3p": 70, "Mn 3d": 28, "the rest": 2}, "shares_of_the_lowest_empty_state_percent": {"Mn 3d": 82, "S 3p": 2, "the rest": 16}}, "structure": {"cell": {"a": 5.169}, "sites": [["Mn", "4a", 0, 0, 0], ["S", "4b", 0.5, 0.5, 0.5]], "relaxed_in": "r²SCAN", "starting_structure": "a measured one from the Crystallography Open Database"}, "ground_state": {"method": "r²SCAN", "program": "our DFT code", "energy_above_hull_meV_per_atom": 45, "magnetic_order": "antiferromagnetic"}, "notes_on_the_results": {"notes": ["The remaining notes are on the crystal's structure and ground state.", "The crystal lies 45 meV per atom above another structure of this formula, a measured one (COD 9008854) in space group F-43m.", "In its magnetic order, a distortion strains the crystal by up to 0.4%, which is averaged out in the structure that is given.", "Without a U, the gap in r²SCAN of a compound with moments on an open d shell can be several times too narrow."]}, "run_times": {"this_property": ["Our DFT code, r²SCAN single point with density of states (4 atoms, 8×8×8 k-mesh, 18×18×18 k-mesh for the density of states, spin-polarised): 10 s on 16 vCPUs (AMD EPYC)."]}}